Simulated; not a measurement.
{"formula": "TiPd3Zn", "space_group": "C2/m", "property": "Bader charges", "method": {"name": "r²SCAN, with Bader's analysis of the density", "program": "our DFT code", "known_error": "In our tests on over 100 crystals, our DFT code's and VASP's mean charges of an element differed by 0.01 e in the median, and by about 0.3 e at most, in perchlorates, where our DFT code's match a calculation with all the electrons."}, "notes": ["Sites are numbered by element in the order of the structure's list, and are given only where an element's atoms differ by 0.05 e or more.", "A range is over the atoms of one site, which the magnetic order or its distortion makes unlike.", "A Bader charge is not an oxidation state: in a salt it's usually smaller, and in an alloy it also counts how the atoms share the space.", "Our own script averages the atoms' charges, and gives any maximum of the density on a bond between two like atoms of a non-metal or metalloid to those atoms.", "Electrons between the atoms, as in an electride, count as an atom's unless the density has a maximum there.", "The remaining notes are on the crystal's structure and ground state.", "r²SCAN can give a metal moments that are too large, or that the real one lacks, and can choose the wrong order."], "caution": "The crystal's structure or ground state is in some doubt; see the notes after the results.", "values": {"mean_charges_e": {"Ti": 1.47, "Pd": -0.61, "Zn": 0.36}, "charges_of_unlike_sites_e": {"Ti": {"from": 1.42, "to": 1.52}, "Pd1": -0.51, "Pd2": -0.64, "Pd3": -0.67}, "mean_basin_volumes_Å3": {"Ti": 9.9, "Pd": 17.2, "Zn": 11.7}}, "structure": {"cell": {"a": 13.86, "b": 3.917, "c": 5.434, "beta": 96.43}, "sites": [["Ti", "4i", 0.1004, 0, 0.0278], ["Pd", "4i", 0.1076, 0, 0.5315], ["Pd", "4i", 0.2965, 0, 0.1543], ["Pd", "4i", 0.4963, 0, 0.752], ["Zn", "4i", 0.2994, 0, 0.6487]], "relaxed_in": "r²SCAN", "starting_structure": "a calculated one from the Alexandria database"}, "ground_state": {"method": "r²SCAN", "program": "our DFT code", "energy_above_hull_meV_per_atom": 73, "magnetic_order": "antiferromagnetic"}, "notes_on_the_results": {"notes": ["The remaining notes are on the crystal's structure and ground state.", "In its magnetic order, a distortion shifts atoms by up to 0.08 Å, which is averaged out in the structure that is given."]}, "run_times": {"this_property": ["Our DFT code, r²SCAN single point with Bader charges (40 atoms, 180 k-points, spin-polarised): 10 min on 16 vCPUs (Intel Xeon)."]}}